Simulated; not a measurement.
{"formula": "CaTiV(PO4)3", "space_group": "Cc", "property": "band gap", "method": {"name": "HSE06, without phonons or spin–orbit coupling", "program": "dft", "known_error": "In our tests on seven magnetic oxides of Ti or V, HSE06's gap was 0.9 to 2.2 eV wider than the measured one."}, "notes": ["The least direct gap is taken within one spin.", "HSE06's band edges were sought on its k-mesh, at points where the ground state's bands lie at or near their edges, and where its own levels pointed to a narrower gap. So a place that symmetry doesn't fix is usually taken from those bands, and is only rough.", "Excitations within a partly filled d shell can absorb light far below this gap.", "Coordinates of k are in the reciprocal axes of the conventional cell.", "The remaining notes are on the crystal's structure and ground state.", "The crystal's structure is within 0.1 Å of space group R3c.", "r²SCAN+U can choose the wrong magnetic order, or give one to a crystal that really has none.", "With a U, an order of the d orbitals can distort a crystal far more than it really does."], "caution": "The crystal's structure or ground state is in some doubt; see the notes after the results.", "structure": {"cell": {"a": 14.826, "b": 8.589, "c": 8.78, "beta": 124.33}, "sites": [["Ca", "4a", 0, 0.2497, 0], ["Ti", "4a", 0.1497, 0.2501, 0.4466], ["V", "4a", 0.3581, 0.2494, 0.071], ["P", "4a", 0.1091, 0.1032, 0.7571], ["P", "4a", 0.2524, 0.4599, 0.2569], ["P", "4a", 0.3997, 0.1068, 0.7604], ["O", "4a", 0.0138, 0.1747, 0.755], ["O", "4a", 0.1008, 0.0763, 0.256], ["O", "4a", 0.1031, 0.1449, 0.5799], ["O", "4a", 0.166, 0.3583, 0.2564], ["O", "4a", 0.1869, 0.4379, 0.581], ["O", "4a", 0.2135, 0.159, 0.9293], ["O", "4a", 0.2923, 0.1668, 0.5848], ["O", "4a", 0.3185, 0.4448, 0.9296], ["O", "4a", 0.3316, 0.3513, 0.2485], ["O", "4a", 0.4077, 0.1463, 0.9353], ["O", "4a", 0.4102, 0.0695, 0.2564], ["O", "4a", 0.4921, 0.1859, 0.7567]], "relaxed_in": "r²SCAN+U (U = 1.4 eV on Ti and 1 eV on V)", "starting_structure": "a calculated one from the Materials Project"}, "values": {"band_gap_eV": 2.59, "gap_type": "indirect", "valence_top_at": "near k = (0, 0.68, 0)", "conduction_bottom_at": "Γ", "least_direct_gap_eV": 2.62, "least_direct_gap_at": "zone-boundary point k = (0.5, 0.5, −0.5)", "sizes_of_the_largest_moments_within_atomic_spheres_μB": {"V": 1.51}}, "ground_state": {"method": "r²SCAN+U", "program": "dft", "energy_above_hull_meV_per_atom": 0, "band_gap_eV": 1.35, "magnetic_order": "ferromagnetic", "kind_of_order_is_decided_in_this_method": false}, "notes_on_the_results": {"notes": ["Both edges belong to the majority spin.", "The remaining notes are on the crystal's structure and ground state.", "The crystal's relaxation began in space group R3c with 36 atoms in the primitive cell, and didn't keep that symmetry.", "The magnetic order is undecided, since the lowest states are too close to rank with confidence.", "The gap depends on the order: in r²SCAN+U and on the same k-points, another state, with opposed spins and no net moment, has a gap that is 0.05 eV wider."]}, "run_times": {"this_property": ["HSE06 single point with band energies (36 atoms, 16 k-points, bands at 4 k-points, spin-polarised): 3.1 min on 16 vCPUs (AMD EPYC)."]}}